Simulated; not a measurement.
{"formula": "Sr2Ir4Ge3Sb", "space_group": "P-4m2", "property": "Bader charges", "method": {"name": "r²SCAN, with Bader's analysis of the density", "program": "our DFT code", "known_error": "In our tests on over 100 crystals, our DFT code's and VASP's mean charges of an element differed by 0.01 e in the median, and by about 0.3 e at most, in perchlorates, where our DFT code's match a calculation with all the electrons."}, "notes": ["Sites are numbered by element in the order of the structure's list, and are given only where an element's atoms differ by 0.05 e or more.", "A Bader charge is not an oxidation state: in a salt it's usually smaller, and in an alloy it also counts how the atoms share the space.", "Our own script averages the atoms' charges, and gives any maximum of the density on a bond between two like atoms of a non-metal or metalloid to those atoms.", "Electrons between the atoms, as in an electride, count as an atom's unless the density has a maximum there.", "The values leave out spin–orbit coupling."], "values": {"mean_charges_e": {"Sr": 1.42, "Ir": -1.05, "Ge": 0.29, "Sb": 0.5}, "charges_of_unlike_sites_e": {"Ir1": -0.83, "Ir2": -0.83, "Ir3": -1.26}, "mean_basin_volumes_Å3": {"Sr": 17.1, "Ir": 23.6, "Ge": 15.9, "Sb": 19.4}}, "structure": {"cell": {"a": 4.358, "c": 10.303}, "sites": [["Sr", "2g", 0, 0.5, 0.2445], ["Ir", "1a", 0, 0, 0], ["Ir", "1b", 0.5, 0.5, 0], ["Ir", "2g", 0, 0.5, 0.6331], ["Ge", "1c", 0.5, 0.5, 0.5], ["Ge", "2g", 0, 0.5, 0.8765], ["Sb", "1d", 0, 0, 0.5]], "relaxed_in": "r²SCAN", "starting_structure": "a calculated one from the Alexandria database"}, "ground_state": {"method": "r²SCAN", "program": "our DFT code", "energy_above_hull_meV_per_atom": 72, "magnetic_order": "none"}, "run_times": {"this_property": ["Our DFT code, r²SCAN single point with Bader charges (10 atoms, 432 k-points): 40 s on 4 vCPUs (AMD EPYC)."]}}